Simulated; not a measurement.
{"series": "The ions of Ru(acac)ₙ(cod), in the gas", "what_changes": "the number of acac ligands, n", "about": "These values are gathered from the members' own records, and the series may have further members that aren't given here. A pair of members is compared in the methods that have both. The methods disagree on it if two put it in opposite orders, each by more than any stated margin, and it's otherwise too close to tell if one is within that margin. Signs are counted likewise. A percentage is null where the mean size is within the margin. Agreement between methods doesn't show that they're right.", "quantities": [{"quantity": "the vertical ionisation energy, in eV", "methods_and_checks": ["Single points in PySCF, in a triple-zeta basis with diffuse functions (quadruple zeta for CCSD(T)), on ωB97X-D3(BJ) structures, with a shared spin–orbit shift and, unless the value is vertical, zero-point energy. A member may never have been made. The check that follows covers only the members that are marked as within it. On 24 measured vertical ionisation energies of transition metals' compounds (d⁰ and d¹⁰ halides and oxides, metallocenes and two carbonyls), ωB97M-V is off by a mean of 0.22 eV (2.3%), which passes the limit of 5% that was set beforehand, as do its trends."], "members": [{"member": "Ru(cod)", "ωB97M-V": 6.24, "PBE0-D3(BJ)": 6.15, "r²SCAN-D4": 6.16, "B2GP-PLYP-D3(BJ)": 6.41}, {"member": "Ru(acac)(cod)", "ωB97M-V": 6.79, "PBE0-D3(BJ)": 6.61, "r²SCAN-D4": 6.5, "B2GP-PLYP-D3(BJ)": 6.86}, {"member": "Ru(acac)2(cod)", "ωB97M-V": 6.86, "PBE0-D3(BJ)": 6.6, "r²SCAN-D4": 6.44, "B2GP-PLYP-D3(BJ)": 6.85}], "agreement": {"margin": 0.05, "all methods": {"on_each_member's_sign": {"agree": 3, "disagree": 0}, "on_each_pair's_order": {"agree": 2, "disagree": 1}}, "PBE0-D3(BJ) against ωB97M-V": {"on_each_member's_sign": {"agree": 3, "disagree": 0}, "on_each_pair's_order": {"agree": 2, "disagree": 0, "too_close_to_tell": 1}, "mean_difference": -0.177, "mean_absolute_difference_as_percent_of_the_mean_size": 2.7, "mean_absolute_difference_in_changes_between_members_as_percent_of_their_mean_size": 27.4}, "r²SCAN-D4 against ωB97M-V": {"on_each_member's_sign": {"agree": 3, "disagree": 0}, "on_each_pair's_order": {"agree": 2, "disagree": 1}, "mean_difference": -0.263, "mean_absolute_difference_as_percent_of_the_mean_size": 4.0, "mean_absolute_difference_in_changes_between_members_as_percent_of_their_mean_size": 54.8}, "B2GP-PLYP-D3(BJ) against ωB97M-V": {"on_each_member's_sign": {"agree": 3, "disagree": 0}, "on_each_pair's_order": {"agree": 2, "disagree": 0, "too_close_to_tell": 1}, "mean_difference": 0.0767, "mean_absolute_difference_as_percent_of_the_mean_size": 1.3, "mean_absolute_difference_in_changes_between_members_as_percent_of_their_mean_size": 29.0}}}, {"quantity": "the adiabatic ionisation energy, in eV", "methods_and_checks": ["Single points in PySCF, in a triple-zeta basis with diffuse functions (quadruple zeta for CCSD(T)), on ωB97X-D3(BJ) structures, with a shared spin–orbit shift and, unless the value is vertical, zero-point energy. A member may never have been made. Each ion has the lowest form that any start reached. Other isomers weren't searched for, and may lie lower. The check that follows covers only the members that are marked as within it. On 23 measured adiabatic ionisation energies of transition metals' compounds (small oxides, carbonyls, Cp compounds and three monofluorides), ωB97M-V is off by a mean of 0.22 eV (2.9%), which passes the limit of 5% that was set beforehand, as do its trends."], "members": [{"member": "Ru(cod)", "ωB97M-V": 6.08, "PBE0-D3(BJ)": 6.06, "r²SCAN-D4": 6.09, "B2GP-PLYP-D3(BJ)": 6.34}, {"member": "Ru(acac)(cod)", "ωB97M-V": 6.48, "PBE0-D3(BJ)": 6.36, "r²SCAN-D4": 6.29, "B2GP-PLYP-D3(BJ)": 6.62}, {"member": "Ru(acac)2(cod)", "ωB97M-V": 6.43, "PBE0-D3(BJ)": 6.27, "r²SCAN-D4": 6.2, "B2GP-PLYP-D3(BJ)": 6.51}], "agreement": {"margin": 0.05, "all methods": {"on_each_member's_sign": {"agree": 3, "disagree": 0}, "on_each_pair's_order": {"agree": 2, "disagree": 0, "too_close_to_tell": 1}}, "PBE0-D3(BJ) against ωB97M-V": {"on_each_member's_sign": {"agree": 3, "disagree": 0}, "on_each_pair's_order": {"agree": 2, "disagree": 0, "too_close_to_tell": 1}, "mean_difference": -0.1, "mean_absolute_difference_as_percent_of_the_mean_size": 1.6, "mean_absolute_difference_in_changes_between_members_as_percent_of_their_mean_size": 35.0}, "r²SCAN-D4 against ωB97M-V": {"on_each_member's_sign": {"agree": 3, "disagree": 0}, "on_each_pair's_order": {"agree": 2, "disagree": 0, "too_close_to_tell": 1}, "mean_difference": -0.137, "mean_absolute_difference_as_percent_of_the_mean_size": 2.3, "mean_absolute_difference_in_changes_between_members_as_percent_of_their_mean_size": 60.0}, "B2GP-PLYP-D3(BJ) against ωB97M-V": {"on_each_member's_sign": {"agree": 3, "disagree": 0}, "on_each_pair's_order": {"agree": 2, "disagree": 0, "too_close_to_tell": 1}, "mean_difference": 0.16, "mean_absolute_difference_as_percent_of_the_mean_size": 2.5, "mean_absolute_difference_in_changes_between_members_as_percent_of_their_mean_size": 45.0}}}, {"quantity": "the adiabatic electron affinity, in eV", "methods_and_checks": ["Single points in PySCF, in a triple-zeta basis with diffuse functions (quadruple zeta for CCSD(T)), on ωB97X-D3(BJ) structures, with a shared spin–orbit shift and, unless the value is vertical, zero-point energy. A member may never have been made. Each ion has the lowest form that any start reached. Other isomers weren't searched for, and may lie lower. The check that follows covers only the members that are marked as within it. On 36 measured adiabatic electron affinities of transition metals' compounds (mostly oxides and carbonyls, with only two halides), ωB97M-V is off by a mean of 0.20 eV (9.8%), which passes the limit of 12% that was set beforehand, as do its trends."], "members": [{"member": "Ru(cod)", "note": "Ru(cod)⁻ holds its electron so weakly that more diffuse functions might bind it markedly more.", "ωB97M-V": 0.03, "PBE0-D3(BJ)": 0.14, "r²SCAN-D4": 0.18, "B2GP-PLYP-D3(BJ)": 0.11}, {"member": "Ru(acac)(cod)", "ωB97M-V": 1.08, "PBE0-D3(BJ)": 1.02, "r²SCAN-D4": 1.1, "B2GP-PLYP-D3(BJ)": 1.35}, {"member": "Ru(acac)2(cod)", "ωB97M-V": 0.78, "PBE0-D3(BJ)": 0.8, "r²SCAN-D4": 0.79, "B2GP-PLYP-D3(BJ)": 0.87}], "agreement": {"margin": 0.05, "all methods": {"on_each_member's_sign": {"agree": 2, "disagree": 0, "too_close_to_tell": 1}, "on_each_pair's_order": {"agree": 3, "disagree": 0}}, "PBE0-D3(BJ) against ωB97M-V": {"on_each_member's_sign": {"agree": 2, "disagree": 0, "too_close_to_tell": 1}, "on_each_pair's_order": {"agree": 3, "disagree": 0}, "mean_difference": 0.0233, "mean_absolute_difference_as_percent_of_the_mean_size": 10.1, "mean_absolute_difference_in_changes_between_members_as_percent_of_their_mean_size": 16.2}, "r²SCAN-D4 against ωB97M-V": {"on_each_member's_sign": {"agree": 2, "disagree": 0, "too_close_to_tell": 1}, "on_each_pair's_order": {"agree": 3, "disagree": 0}, "mean_difference": 0.06, "mean_absolute_difference_as_percent_of_the_mean_size": 9.5, "mean_absolute_difference_in_changes_between_members_as_percent_of_their_mean_size": 13.3}, "B2GP-PLYP-D3(BJ) against ωB97M-V": {"on_each_member's_sign": {"agree": 2, "disagree": 0, "too_close_to_tell": 1}, "on_each_pair's_order": {"agree": 3, "disagree": 0}, "mean_difference": 0.147, "mean_absolute_difference_as_percent_of_the_mean_size": 23.3, "mean_absolute_difference_in_changes_between_members_as_percent_of_their_mean_size": 18.1}}}, {"quantity": "the peak of the total cross section for ionisation by electrons, in Å²", "methods_and_checks": ["The binary-encounter-Bethe (BEB) model, on PySCF's Hartree–Fock orbitals with its threshold moved to DFT's ionisation energy, or on G₀W₀'s levels from ωB97X-D3(BJ). Both have core potentials beyond Ne. On 1 measured peak cross section of a transition metal's compound, BEB on Hartree–Fock's levels is off by 0.30 Å² (2.0%), but that is too few to judge."], "members": [{"member": "Ru(cod)", "BEB on Hartree–Fock's levels": 27.4, "BEB on G₀W₀'s levels": 31.9}, {"member": "Ru(acac)(cod)", "BEB on Hartree–Fock's levels": 38.7, "BEB on G₀W₀'s levels": 46.2}, {"member": "Ru(acac)2(cod)", "BEB on Hartree–Fock's levels": 52.6}], "agreement": {"BEB on G₀W₀'s levels against BEB on Hartree–Fock's levels": {"on_each_member's_sign": {"agree": 2, "disagree": 0}, "on_each_pair's_order": {"agree": 1, "disagree": 0}, "mean_difference": 6.0, "mean_absolute_difference_as_percent_of_the_mean_size": 18.2, "mean_absolute_difference_in_changes_between_members_as_percent_of_their_mean_size": 26.5}}}, {"quantity": "the mean static electronic polarisability, in Å³", "methods_and_checks": ["ωB97M-V without its VV10 term, in PySCF, with all electrons in x2c-TZVPPall and diffuse functions. The polarisability is the electronic part alone, from the dipole in small static fields. The check that follows covers only the members that are marked as within it. On 16 measured polarisabilities (of hydrides, halides, three metallocenes and OsO4), ωB97M-V is off by a mean of 0.31 Å³ (3.6%), which passes the limit of 6% that was set beforehand, as do its trends."], "members": [{"member": "Ru(cod)", "ωB97M-V": 18.4}, {"member": "Ru(acac)(cod)", "ωB97M-V": 29.2}, {"member": "Ru(acac)2(cod)", "ωB97M-V": 39.2}]}]}